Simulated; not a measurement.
{"formula": "CuNiRhO4", "space_group": "Imma", "property": "orbital make-up of the electronic states", "method": {"name": "r²SCAN+U (U = 3 eV on Cu and 2.4 eV on Ni), with Löwdin's projections of the states", "program": "our DFT code", "known_error": "In our tests on eleven compounds of Cr to Ni, VASP's U, which acts on other orbitals than our DFT code's, gave the d states 1 to 9 points more of the valence edge, in one made the lowest empty state another band's, and moved the d states' centre up by up to 0.4 eV and the anion's p down by up to 0.6 in the five where those were compared, while another choice of orbitals often changes a share by 10 to 60% of itself."}, "notes": ["Our DFT code projects the states on free atoms' orbitals, made orthogonal by Löwdin's method, and our own script averages over energy, so counts and shares are approximate.", "A shell's centre is the mean energy of the middle 80% of its filled states, over all its element's atoms, and its marks are the means around their 10% and 90% points. Its count includes its share of the bonds, so a formally empty shell has one too.", "What a shell has below the lowest energy that is counted, as in the 2s bands of N, O and F, is left out, so its count can be short.", "Energies are from the Fermi level, and states are counted down to −12 eV. A shell may have gaps between its marks, so its centre is a mean and needn't be a level. Weight in a distant band can pull a mark far out, and the centre too.", "The U lowers the filled states of the shell that it acts on and raises the empty ones, so these figures depend on its size.", "Densities of states are of both spins, and are converged to about 5%, except beside narrow peaks and in dips. Those at the Fermi level are averaged over about 0.1 eV, so beside a steep edge they take in its tail.", "The rest of the states lies in shells that aren't named, such as most elements' outer s, or in no orbital, as between the atoms. Most metals' empty p shells aren't projected on, so their neighbours' counts and shares take in part of that weight.", "The remaining notes are on the crystal's structure and ground state.", "r²SCAN+U can choose the wrong magnetic order, or give one to a crystal that really has none."], "caution": "The crystal's structure or ground state is in some doubt; see the notes after the results.", "structure": {"cell": {"a": 5.846, "b": 5.906, "c": 8.58}, "sites": [["Cu", "4e", 0, 0.25, 0.6405], ["Ni", "4c", 0.25, 0.25, 0.25], ["Rh", "4a", 0, 0, 0], ["O", "8h", 0, 0.0161, 0.2312], ["O", "8i", 0.2308, 0.25, 0.0092]], "relaxed_in": "r²SCAN+U (U = 3 eV on Cu and 2.4 eV on Ni)", "starting_structure": "a calculated one from the Alexandria database"}, "values": {"filled_shells": {"Cu 3d": {"electrons_per_atom": 9.3, "centre_eV": -3.47, "lower_mark_eV": -5.8, "upper_mark_eV": -1.5}, "Ni 3d": {"electrons_per_atom": 8.2, "centre_eV": -3.38, "lower_mark_eV": -6.1, "upper_mark_eV": -1.6}, "Rh 4d": {"electrons_per_atom": 7.0, "centre_eV": -3.15, "lower_mark_eV": -6.7, "upper_mark_eV": -0.5}, "O 2p": {"electrons_per_atom": 5.0, "centre_eV": -4.26, "lower_mark_eV": -6.7, "upper_mark_eV": -1.2}}, "states_at_the_fermi_level_per_eV_per_atom": 0.31, "mean_states_per_eV_per_atom_in_ranges_from_the_fermi_level": {"−1.5 to 0 eV": 0.68, "−0.3 to 0 eV": 0.31, "0 to 0.3 eV": 0.34, "0 to 1.5 eV": 0.19}, "shares_at_the_fermi_level_percent": {"O 2p": 39, "Rh 4d": 36, "Cu 3d": 16, "Ni 3d": 5, "the rest": 4}, "states_at_the_fermi_level_per_eV_per_atom_of_its_element": {"Cu 3d": 0.35, "Ni 3d": 0.098, "Rh 4d": 0.78, "O 2p": 0.21}}, "ground_state": {"method": "r²SCAN+U", "program": "our DFT code", "energy_above_hull_meV_per_atom": 73, "magnetic_order": "ferrimagnetic"}, "notes_on_the_results": {"notes": ["Within 1.5 eV of the Fermi level the density of states, per eV and atom and averaged over about 0.1 eV, is highest (0.87) at −0.60 eV. Within 1.5 eV of the Fermi level it is lowest (0.000) at +1.45 eV.", "The remaining notes are on the crystal's structure and ground state.", "The electrons with a U may settle in several states, and this is the lowest that a search found in this cell.", "The crystal comes out as a metal with its U, which suits insulators: a U favours moments, and an order of charges or orbitals that would open a gap can be missed.", "The ground state leaves out spin–orbit coupling, which is strong on Rh, and can change or remove the moments, and with them the order and any gap."]}, "run_times": {"this_property": ["Our DFT code, r²SCAN+U single point with density of states (14 atoms, 8×8×8 k-mesh, 15×15×15 k-mesh for the density of states, spin-polarised): 1.8 min on 16 vCPUs (AMD EPYC)."]}}